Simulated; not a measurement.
{"material": "amorphous Ge₄₉Te₂₈Se₂₃", "family": "selector and phase-change alloys", "design": {"base": "Ge", "second": "Te", "second_percent": 28, "third": "Se", "third_percent": 23, "fourth": null, "fourth_percent": 0}, "nominal_atomic_percent": {"Ge": 49.0, "Se": 23.0, "Te": 28.0}, "method": "One cell of this glass, which learned potentials quenched from the melt and DFT then relaxed. One cell's values scatter about the glass's. The melts were cooled under a load, which was chosen to bring six trial glasses near their measured densities. So fast a quench leaves more disorder than a real glass has, and the composition may really crystallise or unmix. VASP then calculated the cells in r²SCAN+rVV10 at one k-point, without spin. A cell counts as relaxed if no force is over 0.15 eV/Å. A learned potential proposes how the ions follow a strain or a field, and directions in which it slides are pinned. That can leave one cell's modulus a fifth too high. The moduli are Voigt's averages, an upper bound. Neighbours are counted within 0.4 Å of the sum of their covalent radii but not across four-membered rings, and their means are over the atoms. The mean bond length averages each kind of bond's median. The formation energy is from the elements' crystals and molecules, whose runs had their own cutoff and k-meshes, with no correction. The electrons' responses are plain r²SCAN's. The spectrum is of independent electrons on a finer mesh, with the empty bands raised by HSE06's shift. Tauc's line is fitted where α is 100,000 to 400,000 per cm. The index is at 1550 nm, from that spectrum alone. The index leaves out the defects' absorption, below the Tauc gap or under 0.25 eV in r²SCAN. A nearly gapless cell's index can be a fifth from the others'.", "check_against_measurements": {"summary": "Against measurements on chalcogenide films and glasses, this method's mean error, and its root-mean-square error in a change, were: density 3% low and 4% (32 cases, and 1 with no value); Young's modulus 14% low and 20% (32 cases); index 7% high and 11% (18 cases); dielectric constant κ 4% high and 24% (8 cases, and 2 with no value); Tauc gap 22% low and 29% (27 cases). Over amorphous materials of all sorts, they were 1% high and 2% for 50 bond lengths, and 1% high and 13% for 53 coordination numbers. Between like materials the Tauc gap did no better than predicting no change. There were too few cases to judge dielectric constant κ. No formation energy or thermal conductivity was compared.", "properties": {"density": {"bar": "met", "least_change_taken_as_resolved": "10%"}, "Young's modulus": {"bar": "missed, with an error in a change of 20%, against a bar of 13% and 44% for predicting no change", "least_change_taken_as_resolved": "22%"}, "refractive index": {"bar": "missed, with an error in a change of 11%, against a bar of 3.5% and 22% for predicting no change", "least_change_taken_as_resolved": "13%"}, "mean bond length": {"bar": "missed, with an error in a change of 2.7% among films, against a bar of 2% and 22% for predicting no change", "least_change_taken_as_resolved": "4%"}, "mean coordination number": {"bar": "missed, with an error in a change of 13% (15% among films), against a bar of 10% and 69% for predicting no change", "least_change_taken_as_resolved": "17%"}}, "failed": {"Tauc gap, between like materials": "an error in a change of 29%, against a bar of 9% and 24% for predicting no change"}}, "atoms_in_the_cell": {"Ge": 49, "Se": 23, "Te": 28}, "density_g_per_cm3": 5.151, "youngs_modulus_gpa": 27.104, "mean_coordination": 2.98, "mean_bond_length_angstrom": 2.598, "formation_energy_ev_per_atom": -0.016, "bulk_modulus_gpa": 21.164, "shear_modulus_gpa": 10.534, "failures": [], "structure_from_the_learned_potential": {"cubic_cell_side_angstrom": 14.271, "positions_angstrom": {"Ge": [[9.156, 0.772, 10.079], [0.926, 10.818, 0.738], [0.149, 3.103, 10.284], [8.245, 10.832, 7.891], [12.902, 12.309, 11.952], [0.112, 9.641, 3.978], [7.235, 2.438, 3.985], [12.566, 7.031, 13.91], [9.47, 10.536, 11.729], [10.533, 13.213, 0.496], [2.716, 9.146, 1.331], [4.746, 4.196, 8.485], [9.782, 3.81, 11.019], [11.174, 1.441, 4.322], [7.572, 2.407, 1.423], [0.368, 7.983, 12.81], [0.528, 2.394, 7.941], [10.94, 4.725, 2.473], [6.304, 9.925, 9.39], [5.905, 10.774, 3.185], [2.77, 10.434, 9.675], [7.494, 12.972, 6.549], [12.768, 10.554, 6.789], [0.364, 6.931, 10.529], [3.863, 6.953, 10.073], [10.089, 10.975, 3.88], [3.654, 0.912, 10.289], [12.946, 13.879, 5.075], [6.57, 6.355, 14.234], [7.449, 7.461, 2.547], [4.973, 12.408, 6.353], [12.263, 4.157, 11.139], [7.878, 5.299, 10.054], [10.995, 8.613, 3.24], [10.043, 7.495, 13.752], [1.222, 5.165, 2.626], [0.167, 3.793, 4.608], [13.927, 0.22, 1.575], [2.598, 1.491, 6.887], [6.224, 12.121, 10.785], [9.038, 3.85, 7.009], [5.143, 5.657, 3.335], [10.128, 11.255, 9.492], [3.242, 1.89, 2.865], [4.427, 0.85, 13.528], [13.018, 10.026, 1.809], [7.261, 7.51, 8.927], [2.845, 2.884, 13.244], [4.466, 3.037, 6.203]], "Se": [[10.928, 13.43, 10.167], [12.578, 14.206, 13.688], [4.517, 9.177, 11.046], [6.86, 4.625, 4.872], [4.117, 12.041, 4.138], [3.325, 4.065, 4.275], [11.947, 3.75, 4.742], [7.761, 11.98, 12.627], [10.325, 2.587, 8.853], [1.668, 4.905, 10.739], [5.158, 6.622, 7.829], [11.371, 10.746, 13.167], [7.092, 3.412, 8.641], [8.991, 1.682, 5.6], [3.121, 13.491, 7.517], [11.832, 12.143, 2.487], [6.613, 8.902, 4.408], [5.523, 1.161, 5.13], [0.544, 4.521, 6.859], [8.907, 1.866, 12.159], [8.982, 8.193, 11.706], [5.32, 2.104, 11.679], [0.786, 10.378, 12.609]], "Te": [[13.094, 6.589, 2.219], [6.861, 14.129, 9.078], [12.502, 10.139, 9.33], [2.334, 8.23, 3.766], [5.113, 10.101, 0.793], [7.974, 12.47, 3.257], [10.363, 1.514, 1.828], [1.125, 2.681, 1.224], [12.184, 6.441, 9.903], [5.819, 5.532, 11.627], [2.469, 7.029, 14.024], [9.52, 6.542, 4.08], [6.279, 0.102, 0.931], [1.185, 1.201, 11.757], [1.185, 1.214, 4.616], [1.438, 8.274, 8.586], [12.984, 0.589, 7.584], [3.927, 12.929, 11.959], [4.463, 10.03, 7.449], [1.948, 13.181, 0.993], [9.037, 8.428, 7.204], [0.728, 11.489, 5.804], [12.897, 4.476, 13.604], [10.82, 12.241, 6.156], [5.241, 4.22, 1.04], [9.01, 5.128, 14.126], [12.766, 8.234, 5.571], [8.996, 9.251, 1.145]]}}, "structure_relaxed_by_dft": {"cubic_cell_side_angstrom": 14.235, "positions_angstrom": {"Ge": [[9.168, 0.637, 10.086], [0.882, 10.793, 0.784], [0.192, 3.058, 10.261], [8.118, 10.853, 7.761], [12.991, 12.188, 11.835], [0.148, 9.541, 3.904], [7.244, 2.615, 3.882], [12.487, 7.002, 13.811], [9.448, 10.54, 11.665], [10.533, 13.138, 0.485], [2.712, 9.135, 1.294], [4.756, 4.243, 8.526], [9.675, 3.593, 11.291], [11.059, 1.322, 4.322], [7.516, 2.422, 1.29], [0.333, 7.937, 12.704], [0.602, 2.378, 7.928], [10.917, 4.692, 2.498], [6.256, 9.948, 9.269], [5.889, 10.79, 3.135], [2.6, 10.461, 9.712], [7.586, 12.987, 6.398], [12.73, 10.505, 6.755], [0.263, 6.813, 10.453], [3.756, 6.998, 10.2], [10.012, 10.907, 3.91], [3.789, 0.997, 10.274], [13.02, 13.796, 5.05], [6.446, 6.401, 14.151], [7.478, 7.464, 2.55], [5.017, 12.455, 6.268], [12.189, 3.84, 11.122], [8.073, 5.568, 10.107], [11.047, 8.552, 3.343], [9.971, 7.481, 13.724], [1.198, 5.042, 2.582], [0.168, 3.708, 4.586], [13.876, 0.178, 1.647], [2.676, 1.538, 6.861], [6.249, 12.068, 10.738], [9.117, 3.905, 7.105], [5.045, 5.769, 3.284], [10.0, 11.161, 9.374], [3.438, 2.047, 2.91], [4.42, 0.834, 13.533], [12.897, 9.899, 1.68], [7.052, 7.517, 8.854], [2.887, 2.871, 13.243], [4.502, 3.118, 6.209]], "Se": [[10.938, 13.303, 9.942], [12.658, 14.042, 13.684], [4.351, 9.245, 11.062], [6.806, 4.792, 4.776], [4.106, 12.089, 4.059], [3.271, 4.217, 4.34], [11.936, 3.628, 4.733], [7.754, 11.965, 12.605], [10.275, 2.494, 8.919], [1.704, 4.884, 10.71], [4.898, 6.672, 7.861], [11.393, 10.662, 13.032], [7.137, 3.619, 8.697], [8.893, 1.806, 5.572], [3.205, 13.529, 7.518], [11.814, 12.024, 2.493], [6.652, 8.97, 4.407], [5.462, 1.295, 4.938], [0.505, 4.504, 6.83], [9.023, 1.396, 12.29], [8.868, 8.218, 11.718], [5.392, 2.151, 11.765], [0.788, 10.334, 12.567]], "Te": [[13.035, 6.573, 2.186], [6.884, 14.098, 9.032], [12.374, 9.998, 9.276], [2.467, 8.284, 3.768], [5.104, 10.106, 0.715], [7.928, 12.501, 3.3], [10.281, 1.437, 1.783], [1.119, 2.658, 1.22], [12.048, 6.155, 9.875], [5.81, 5.607, 11.546], [2.41, 6.978, 13.993], [9.534, 6.496, 4.132], [6.156, 0.105, 1.095], [1.277, 1.162, 11.704], [1.321, 1.2, 4.585], [1.32, 8.263, 8.578], [13.078, 0.533, 7.578], [3.974, 12.908, 11.882], [4.34, 10.141, 7.44], [1.975, 13.127, 1.096], [8.872, 8.42, 7.161], [0.719, 11.432, 5.746], [12.887, 4.456, 13.563], [10.862, 12.295, 6.112], [5.152, 4.222, 1.043], [8.925, 5.14, 14.177], [12.805, 8.135, 5.601], [9.047, 9.264, 1.186]]}}, "run_times": ["melt and quench on a learned NEP in LAMMPS, and an anneal on PET-MAD-S 1.6, 6 runs (100 atoms): 1,043 to 1,456 s each on 4 vCPUs (AMD EPYC).", "r²SCAN+rVV10 relaxation in VASP, 6 runs (100 atoms): 468 to 1,701 s each on 16 vCPUs (AMD EPYC, Intel Xeon).", "r²SCAN response to a field in VASP (100 atoms): 1,347 s on 16 vCPUs (Intel Xeon).", "r²SCAN+rVV10 force constants in VASP (100 atoms): 729 s on 16 vCPUs (AMD EPYC).", "r²SCAN+rVV10 elastic constants in VASP, 6 runs (100 atoms): 548 to 1,256 s each on 16 vCPUs (AMD EPYC, Intel Xeon).", "HSE06 levels in VASP, 4 runs (100 atoms): 182 to 406 s each on 16 vCPUs (AMD EPYC, Intel Xeon).", "r²SCAN optical spectrum in VASP, 4 runs (100 atoms): 544 to 824 s each on 16 vCPUs (AMD EPYC, Intel Xeon).", "r²SCAN response to a field in VASP, with no result, 3 runs: 74 to 105 s each on 16 vCPUs (AMD EPYC, Intel Xeon)."]}